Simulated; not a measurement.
{"formula": "CrMnFe2N", "space_group": "P4/mmm", "property": "plasma frequency and Fermi velocity", "method": {"name": "r²SCAN", "program": "The DFT code and BoltzTraP2 26.3.1", "known_error": "In our tests on 28 metals, its plasma frequencies missed the measured ones by 13% in the median and were mostly too high, most of all in the magnets Fe and FeSn, at 1.7 and 2.6 times the measured."}, "notes": ["BoltzTraP2 interpolated the bands from 320 irreducible k-points. The sums over the Fermi surface are at 300 K, without spin–orbit coupling. The plasma frequency is Drude's, unscreened. All electrons are taken to have one mean free path λ, which isn't calculated. Correlations that make electrons heavier are left out.", "These are the figures of the magnetic order that is given, and can change much with that order.", "The remaining notes are on the crystal's structure and ground state.", "r²SCAN can give a metal moments that are too large, or that the real one lacks, and can choose the wrong order.", "r²SCAN puts the magnetic metals Cr, Fe and Co too low in energy beside many of their compounds, so this crystal's energy above the hull may be too high."], "structure": {"cell": {"a": 3.821, "c": 3.939}, "sites": [["Cr", "1a", 0, 0, 0], ["Mn", "1c", 0.5, 0.5, 0], ["Fe", "2e", 0, 0.5, 0.5], ["N", "1b", 0, 0, 0.5]], "relaxed_in": "r²SCAN", "starting_structure": "a calculated one from the Alexandria database"}, "values": {"plasma_frequency_eV": 3.75, "rms_fermi_velocity_1e5_m_per_s": 2.54, "resistivity_times_mean_free_path_1e-16_ohm_m2": 10.6, "lowest_plasma_frequency_eV": 3.35, "highest_plasma_frequency_eV": 3.94, "resistivity_times_mean_free_path_along_best_axis_1e-16_ohm_m2": 9.78, "resistivity_times_mean_free_path_along_worst_axis_1e-16_ohm_m2": 12.6, "spin_polarisation_of_current_percent": 17}, "ground_state": {"method": "r²SCAN", "program": "dft", "energy_above_hull_meV_per_atom": 206, "magnetic_order": "ferrimagnetic"}, "notes_on_the_results": {"notes": ["The plasma frequency is 3.94 eV in the ab plane and 3.35 along c, with a root mean square of 3.75.", "The resistivity times λ is 9.78 × 10⁻¹⁶ Ω m² in the ab plane and 12.6 along c, with a harmonic mean of 10.6.", "The mean plasma frequency is 2.87 eV for the majority spin and 2.42 eV for the minority spin, which add in squares. In these sums the two spins have 0.17 and 0.79 states per eV and atom, with root-mean-square velocities of 4.56 and 1.81 × 10⁵ m/s. With one relaxation time, the current's spin polarisation is 17%, in favour of the majority spin."]}, "run_times": {"this_property": ["r²SCAN single point with band energies (5 atoms, 1,568 k-points, bands at 128 k-points, spin-polarised): 29 s on 4 vCPUs (Intel Xeon).", "r²SCAN single point with band energies, 2 runs (5 atoms, 1,568 k-points, bands at 320 k-points, spin-polarised): 11 to 18 s each on 16 vCPUs (Intel Xeon).", "BoltzTraP2, band interpolation and Boltzmann transport, 2 runs (5 atoms, 9 bands): 13 s (128 irreducible k-points) and 13 s (320 irreducible k-points) on 4 vCPUs (AMD EPYC).", "Together these used 11 vCPU-minutes."]}}